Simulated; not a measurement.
{"material": "amorphous SiO₂/largely crystalline HfO₂ with an oxide layer of 50% In and 50% Li, at 3.6×10¹⁴ cations/cm²", "family": "thinner and thicker dipole layers between amorphous silica and largely crystalline hafnia", "design": {"dopant": "Li", "codopant": "In", "share": 50, "cations": 4}, "added_cations_1e14_per_cm2": {"In": 1.81, "Li": 1.81}, "method": "Learned potentials made this structure. NEP89 quenched the two films, and PET-MAD relaxed them, and then, with every mass set to 25 u, melted the middle of the stack at 5000 K, held it at 3200 K for 4.5 ps, cooled it to 1400 K in 9 ps and then to 100 K, and relaxed it. r²SCAN at 500 eV (PAW, Γ point, dipole correction) then relaxed it for up to 12 steps, towards 0.12 eV/Å. Atoms tagged 0 stayed where the potentials put them, and those tagged 2 moved as one body. The undoped stacks' and crystalline oxides' values were calculated beforehand in the DFT code, with the same PAW files. A threshold shift is the vacuum step of a blank, which is the same stack with a layer of HfO₂, less this stack's. The blank's layer has as many cations as this one. What HSE06 adds to the blank is taken from a blank with eight. No cell was tested for whether bonds still join the silica to the hafnia.", "check_against_measurements": "At this dose the method failed its check. With La, Al and Y, mean shifts from the blank were 0.165 V off, where predicting no shift gives 0.166, though the three came out in the measured order. From the stack with no layer, which wasn't the check's zero, they were 0.05 V off. The measured values were interpolated or scaled from other doses, and the other elements and quantities are unchecked at this one. No measured shift was compared for In. No measured shift was compared for Li.", "limits": "There is no silicon channel, gate metal or fixed charge, and the layer was put at the interface by hand. The potentials have no explicit long-range electrostatics. PET-MAD's energies favour large dipoles more than r²SCAN's do, so it probably exaggerates differences between layers. The slab's free faces can set its gap. The melt's height is fixed by an assumed volume for each oxide, which the added thickness mostly repeats.", "note": "This is one small glass. Its step scatters from glass to glass by 0.6 to 1.2 V, depending on the layer, so only the mean of many is a prediction. A state's shares are as the DFT code divides it among the atoms, and another division would give other shares.", "zero_of_the_shifts": "The blank only adds HfO₂ to HfO₂, which should shift nothing, yet its vacuum step lies 0.21 ± 0.05 V from that of the stack with no layer, for an unknown cause. So the zero of these shifts is unsure by about that much, and those from the blank were mostly more negative than the measured ones.", "threshold_shift_of_all_cells_V": {"mean": -0.477, "standard_error": 0.083, "cells": 128, "mean_from_the_stack_with_no_layer": -0.264}, "r2SCAN": {"vacuum_step_hafnia_less_silica_eV": -0.84, "slab_gap_eV": 3.522, "highest_filled_state_shares": {"Si": 0.01, "O": 0.95, "Hf": 0.03, "Li": 0.0, "In": 0.01}, "lowest_empty_state_shares": {"Si": 0.06, "O": 0.54, "Hf": 0.04, "Li": 0.0, "In": 0.36}, "threshold_shift_V": -0.321, "largest_force_left_eV_per_angstrom": 0.061, "dopants": {"In": {"effective_coordination_number": 3.86, "oxygen_bond_angstrom": 2.091, "share_of_its_oxygens_on_Si": 0.5, "share_of_its_oxygens_on_Hf": 0.75}, "Li": {"effective_coordination_number": 3.05, "oxygen_bond_angstrom": 2.009, "share_of_its_oxygens_on_Si": 0.33, "share_of_its_oxygens_on_Hf": 0.83}}, "Si_O_Si_bridges": 40, "oxygens_on_one_Si": 16, "O_O_bonds": 0}, "structure_from_the_learned_potentials": {"cell_angstrom": [10.5, 10.5, 28.0], "elements": "Si Si O O Si O O Si O Si Si Si O O O O Si Si O O O O Si O O O O O Si O Si O O O O O Si O Si O Si O O O O O O O O O Si O Si Si Si Si O Si O O O O O Si Si O O O O O O Si O Hf O Hf O O O O O O O O O Hf O Hf Hf O O O O O O Hf Hf O Hf Hf O O O O O O Hf Hf O Hf Hf Hf O O Hf O Hf O O Hf O Hf O O Hf Hf O Hf O O O O O O Hf O O O O Hf O Hf O O O Li In O Li In O O", "tags": "01100001000110100010110101011010010101101011100000010111000111101101010122212111112121121221121211112112222111212221222222221211222111221122111111111111", "positions_angstrom": [[4.136, 7.156, 6.614], [2.997, 8.871, 15.501], [4.675, 3.255, 11.314], [8.192, 3.64, 8.932], [0.783, 10.255, 6.266], [3.46, 0.611, 9.298], [5.888, 6.121, 8.832], [4.226, 8.644, 12.969], [10.328, 5.417, 8.211], [1.398, 2.364, 6.759], [1.23, 7.497, 6.185], [4.688, 6.617, 15.024], [7.986, 9.739, 13.395], [1.045, 3.868, 6.335], [2.426, 2.871, 10.095], [9.166, 0.664, 9.131], [3.33, 0.616, 7.69], [4.938, 7.411, 9.229], [5.202, 7.541, 13.714], [4.761, 0.127, 7.151], [3.429, 2.879, 13.775], [7.95, 3.756, 11.858], [5.347, 4.935, 7.81], [1.09, 0.66, 10.322], [4.253, 4.158, 8.72], [9.012, 8.893, 16.643], [7.31, 9.97, 7.367], [1.497, 7.028, 10.25], [9.399, 0.131, 13.561], [4.71, 5.647, 6.495], [8.22, 2.895, 10.449], [0.608, 2.029, 8.14], [0.932, 1.259, 5.63], [10.329, 10.029, 12.399], [3.703, 7.352, 8.173], [4.385, 7.265, 10.679], [5.804, 9.42, 7.435], [1.506, 9.1, 16.011], [8.544, 3.242, 13.318], [8.168, 1.87, 6.985], [10.468, 1.52, 9.542], [9.794, 10.191, 6.862], [1.828, 10.306, 18.465], [3.283, 1.11, 11.875], [0.331, 6.978, 13.26], [0.265, 6.257, 5.742], [1.03, 7.616, 7.814], [5.348, 8.243, 6.367], [2.071, 10.156, 7.284], [5.714, 8.797, 8.939], [7.937, 3.423, 7.359], [9.84, 2.611, 10.551], [8.584, 0.428, 7.609], [2.572, 1.284, 10.452], [3.654, 3.92, 10.236], [2.886, 6.784, 11.096], [6.418, 3.913, 7.182], [10.377, 4.962, 6.648], [2.784, 7.264, 5.757], [5.242, 9.527, 12.059], [2.875, 7.814, 12.367], [8.674, 1.607, 13.146], [7.382, 7.039, 18.4], [0.256, 6.779, 8.979], [4.24, 2.259, 12.567], [3.486, 9.557, 14.11], [2.973, 2.084, 7.061], [9.622, 7.461, 9.892], [0.846, 8.879, 5.415], [9.848, 4.089, 13.695], [8.918, 4.305, 6.404], [7.623, 3.27, 16.249], [3.498, 0.31, 22.521], [10.118, 7.307, 21.058], [5.984, 2.058, 20.758], [5.82, 5.814, 17.896], [5.982, 5.557, 20.765], [9.88, 7.412, 18.98], [9.95, 4.031, 18.888], [4.65, 7.197, 18.913], [10.017, 0.302, 15.004], [4.772, 5.09, 14.511], [0.733, 9.056, 20.765], [7.514, 3.609, 14.591], [0.73, 5.558, 20.771], [9.026, 5.766, 18.359], [6.469, 2.259, 16.658], [2.205, 2.058, 22.15], [8.318, 8.967, 18.519], [8.747, 3.806, 22.526], [8.707, 2.063, 20.562], [6.283, 9.987, 15.558], [3.825, 2.011, 16.774], [3.46, 2.065, 20.566], [10.051, 5.511, 16.621], [10.118, 3.807, 21.055], [2.751, 1.63, 18.434], [5.884, 6.936, 16.098], [10.002, 5.857, 14.569], [0.372, 3.537, 17.091], [5.983, 9.056, 20.762], [4.38, 0.336, 18.871], [9.091, 2.704, 16.557], [3.459, 9.055, 20.569], [3.496, 3.807, 22.524], [8.705, 5.556, 20.569], [2.204, 5.556, 22.154], [0.178, 10.316, 16.856], [7.265, 1.573, 10.676], [5.556, 0.495, 17.018], [2.204, 9.056, 22.153], [6.711, 0.363, 12.2], [8.747, 0.31, 22.516], [8.745, 7.307, 22.528], [7.453, 9.056, 22.15], [9.69, 0.04, 18.708], [10.121, 0.308, 21.049], [6.305, 3.806, 22.576], [3.455, 5.556, 20.568], [7.455, 2.058, 22.146], [3.495, 7.306, 22.523], [4.871, 0.308, 21.051], [6.308, 0.309, 22.576], [1.055, 3.806, 22.582], [2.978, 5.407, 18.599], [7.453, 5.556, 22.153], [3.232, 7.262, 15.342], [3.539, 3.697, 15.552], [1.058, 0.308, 22.576], [1.055, 7.309, 22.585], [6.305, 7.308, 22.578], [1.677, 4.209, 15.688], [1.064, 1.66, 17.074], [6.972, 10.404, 18.299], [4.867, 3.807, 21.05], [8.707, 9.053, 20.568], [4.85, 4.288, 18.966], [2.042, 3.645, 18.445], [0.733, 2.059, 20.762], [4.868, 7.305, 21.052], [7.417, 4.646, 17.182], [3.138, 8.807, 18.53], [2.089, 7.156, 18.38], [5.624, 1.633, 13.121], [4.04, 5.289, 16.886], [8.259, 1.423, 18.758], [10.474, 8.146, 11.673], [3.958, 9.384, 16.738], [6.71, 5.329, 14.078], [7.439, 8.392, 15.189], [3.026, 5.188, 11.034], [8.211, 6.609, 14.463]]}, "structure_after_r2SCAN": {"cell_angstrom": [10.5, 10.5, 28.0], "elements": "Si Si O O Si O O Si O Si Si Si O O O O Si Si O O O O Si O O O O O Si O Si O O O O O Si O Si O Si O O O O O O O O O Si O Si Si Si Si O Si O O O O O Si Si O O O O O O Si O Hf O Hf O O O O O O O O O Hf O Hf Hf O O O O O O Hf Hf O Hf Hf O O O O O O Hf Hf O Hf Hf Hf O O Hf O Hf O O Hf O Hf O O Hf Hf O Hf O O O O O O Hf O O O O Hf O Hf O O O Li In O Li In O O", "tags": "01100001000110100010110101011010010101101011100000010111000111101101010122212111112121121221121211112112222111212221222222221211222111221122111111111111", "positions_angstrom": [[4.136, 7.156, 6.614], [2.68, 8.938, 15.279], [4.636, 3.23, 11.283], [8.192, 3.64, 8.932], [0.783, 10.255, 6.266], [3.46, 0.611, 9.298], [5.888, 6.121, 8.832], [4.03, 8.742, 12.822], [10.328, 5.417, 8.211], [1.398, 2.364, 6.759], [1.23, 7.497, 6.185], [4.373, 6.66, 14.849], [7.818, 9.762, 13.244], [1.045, 3.868, 6.335], [2.393, 2.88, 10.053], [9.166, 0.664, 9.131], [3.33, 0.616, 7.69], [4.938, 7.411, 9.229], [4.952, 7.595, 13.562], [4.761, 0.127, 7.151], [3.227, 2.9, 13.655], [7.803, 3.807, 11.733], [5.347, 4.935, 7.81], [1.067, 0.653, 10.293], [4.253, 4.158, 8.72], [8.678, 8.946, 16.451], [7.31, 9.97, 7.367], [1.459, 6.893, 10.168], [9.196, 0.201, 13.442], [4.71, 5.647, 6.495], [8.161, 2.883, 10.408], [0.608, 2.029, 8.14], [0.932, 1.259, 5.63], [10.18, 10.127, 12.314], [3.703, 7.352, 8.173], [4.35, 7.243, 10.665], [5.804, 9.42, 7.435], [1.187, 9.175, 15.766], [8.308, 3.292, 13.213], [8.168, 1.87, 6.985], [10.446, 1.537, 9.545], [9.794, 10.191, 6.862], [1.454, 10.356, 18.252], [3.22, 1.104, 11.839], [0.163, 7.025, 13.159], [0.265, 6.257, 5.742], [1.03, 7.616, 7.814], [5.348, 8.243, 6.367], [2.071, 10.156, 7.284], [5.714, 8.797, 8.939], [7.937, 3.423, 7.359], [9.784, 2.598, 10.564], [8.584, 0.428, 7.609], [2.537, 1.296, 10.417], [3.626, 3.921, 10.223], [2.829, 6.767, 11.028], [6.418, 3.913, 7.182], [10.377, 4.962, 6.648], [2.784, 7.264, 5.757], [5.082, 9.594, 11.932], [2.687, 7.93, 12.169], [8.431, 1.655, 13.027], [6.995, 7.109, 18.21], [0.256, 6.779, 8.979], [4.138, 2.271, 12.536], [3.242, 9.65, 13.928], [2.973, 2.084, 7.061], [9.614, 7.534, 9.826], [0.846, 8.879, 5.415], [9.624, 4.103, 13.616], [8.918, 4.305, 6.404], [7.251, 3.332, 16.052], [3.072, 0.374, 22.293], [9.692, 7.372, 20.83], [5.558, 2.123, 20.53], [5.451, 5.874, 17.714], [5.556, 5.622, 20.537], [9.487, 7.474, 18.754], [9.562, 4.089, 18.668], [4.238, 7.255, 18.691], [9.742, 0.424, 14.894], [4.461, 5.143, 14.312], [0.307, 9.12, 20.537], [7.219, 3.697, 14.402], [0.304, 5.623, 20.543], [8.644, 5.825, 18.151], [6.065, 2.328, 16.374], [1.779, 2.123, 21.922], [7.92, 9.032, 18.304], [8.32, 3.871, 22.298], [8.281, 2.128, 20.334], [5.961, 10.019, 15.328], [3.448, 2.066, 16.575], [3.034, 2.13, 20.338], [9.714, 5.572, 16.444], [9.692, 3.872, 20.827], [2.375, 1.701, 18.228], [5.564, 6.984, 15.926], [9.75, 5.905, 14.418], [0.0, 3.585, 16.886], [5.557, 9.121, 20.534], [3.996, 0.398, 18.644], [8.702, 2.748, 16.392], [3.032, 9.12, 20.341], [3.07, 3.872, 22.296], [8.278, 5.621, 20.341], [1.778, 5.621, 21.926], [-0.145, 10.345, 16.715], [7.166, 1.584, 10.568], [5.193, 0.546, 16.77], [1.778, 9.121, 21.925], [6.561, 0.414, 12.101], [8.321, 0.375, 22.288], [8.319, 7.372, 22.3], [7.027, 9.121, 21.922], [9.304, 0.098, 18.518], [9.695, 0.373, 20.821], [5.879, 3.871, 22.347], [3.029, 5.621, 20.34], [7.029, 2.123, 21.918], [3.069, 7.371, 22.295], [4.445, 0.373, 20.823], [5.882, 0.374, 22.348], [0.629, 3.871, 22.354], [2.588, 5.501, 18.365], [7.027, 5.621, 21.925], [2.915, 7.334, 15.099], [3.195, 3.772, 15.398], [0.632, 0.373, 22.348], [0.629, 7.374, 22.357], [5.879, 7.373, 22.35], [1.324, 4.264, 15.471], [0.689, 1.719, 16.906], [6.596, 10.486, 18.056], [4.441, 3.872, 20.822], [8.281, 9.118, 20.339], [4.44, 4.348, 18.733], [1.67, 3.729, 18.213], [0.307, 2.124, 20.534], [4.442, 7.37, 20.824], [7.036, 4.696, 16.989], [2.771, 8.867, 18.305], [1.697, 7.24, 18.113], [5.511, 1.651, 13.111], [3.681, 5.398, 16.658], [7.909, 1.515, 18.492], [10.402, 8.245, 11.609], [3.626, 9.439, 16.529], [6.415, 5.398, 13.842], [7.134, 8.419, 14.994], [3.025, 5.176, 11.055], [7.954, 6.648, 14.259]]}, "run_times": ["melt and quench of 2 cells with the learned potential PET-MAD, 64 runs (152 atoms): 3,425 to 6,943 s each on 4 vCPUs (AMD EPYC, Intel Xeon).", "r²SCAN relaxation, 128 runs (152 atoms): 103 to 882 s each on 16 vCPUs (AMD EPYC, Intel Xeon).", "HSE06 single point, 4 runs (152 atoms): 341 to 690 s each on 16 vCPUs (AMD EPYC, Intel Xeon)."]}